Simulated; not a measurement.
{"formula": "SrAcAlS4", "space_group": "P2_1/m", "property": "Bader charges", "method": {"name": "r²SCAN+rVV10, with Bader's analysis of the density", "program": "our DFT code", "known_error": "In our tests on over 100 crystals, our DFT code's and VASP's mean charges of an element differed by 0.01 e in the median, and by about 0.3 e at most, in perchlorates, where our DFT code's match a calculation with all the electrons."}, "notes": ["A Bader charge is not an oxidation state: in a salt it's usually smaller, and in an alloy it also counts how the atoms share the space.", "Our own script averages the atoms' charges, and gives any maximum of the density on a bond between two like atoms of a non-metal or metalloid to those atoms.", "The values leave out spin–orbit coupling.", "The remaining notes are on the crystal's structure and ground state.", "The gap in r²SCAN+rVV10 is typically 20 to 30% too narrow, by our tests."], "values": {"mean_charges_e": {"Sr": 1.59, "Al": 2.35, "Ac": 2.08, "S": -1.5}, "mean_basin_volumes_Å3": {"Sr": 19.4, "Al": 4.8, "Ac": 23.9, "S": 32.0}}, "structure": {"cell": {"a": 6.717, "b": 6.659, "c": 8.267, "beta": 107.85}, "sites": [["Sr", "2e", 0.23, 0.25, 0.4316], ["Al", "2e", 0.7257, 0.25, 0.7961], ["Ac", "2e", 0.2783, 0.25, 0.9468], ["S", "2e", 0.9023, 0.25, 0.0762], ["S", "2e", 0.9259, 0.25, 0.6268], ["S", "4f", 0.4993, 0.005, 0.2578]], "relaxed_in": "r²SCAN+rVV10", "starting_structure": "a calculated one from the Alexandria database"}, "ground_state": {"method": "r²SCAN+rVV10", "program": "our DFT code", "energy_above_hull_meV_per_atom": 30, "magnetic_order": "none"}, "run_times": {"this_property": ["Our DFT code, r²SCAN+rVV10 single point with Bader charges (14 atoms, 120 k-points): 18 s on 16 vCPUs (Intel Xeon)."]}}